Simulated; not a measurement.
{"formula": "Sb4O6I", "space_group": "C2/m", "property": "plasma frequency and Fermi velocity", "method": {"name": "r²SCAN+rVV10", "program": "The DFT code and BoltzTraP2 26.3.1", "known_error": "In our tests on 28 metals, its plasma frequencies missed the measured ones by 13% in the median and were mostly too high, most of all in the magnets Fe and FeSn, at 1.7 and 2.6 times the measured."}, "notes": ["BoltzTraP2 interpolated the bands from 421 irreducible k-points. The sums over the Fermi surface are at 300 K, without spin–orbit coupling. The plasma frequency is Drude's, unscreened. All electrons are taken to have one mean free path λ, which isn't calculated. Correlations that make electrons heavier are left out."], "caution": "The crystal's structure or ground state is in some doubt; see the notes after the results.", "structure": {"cell": {"a": 18.784, "b": 4.077, "c": 11.167, "beta": 109.09}, "sites": [["Sb", "4i", 0.0105, 0, 0.2333], ["Sb", "4i", 0.1892, 0, 0.8225], ["Sb", "4i", 0.2321, 0, 0.3409], ["Sb", "4i", 0.418, 0, 0.5164], ["O", "4i", 0.0737, 0, 0.4185], ["O", "4i", 0.083, 0, 0.7208], ["O", "4i", 0.2289, 0, 0.6773], ["O", "4i", 0.2974, 0, 0.2215], ["O", "4i", 0.3109, 0, 0.5091], ["O", "4i", 0.4681, 0, 0.7067], ["I", "4i", 0.3669, 0, 0.977]], "relaxed_in": "r²SCAN+rVV10", "starting_structure": "a calculated one from the Materials Project"}, "values": {"plasma_frequency_eV": 0.88, "rms_fermi_velocity_1e5_m_per_s": 1.5, "resistivity_times_mean_free_path_1e-16_ohm_m2": 102, "lowest_plasma_frequency_eV": 0.39, "highest_plasma_frequency_eV": 1.15, "resistivity_times_mean_free_path_along_best_axis_1e-16_ohm_m2": 64.4, "resistivity_times_mean_free_path_along_worst_axis_1e-16_ohm_m2": 391}, "ground_state": {"method": "r²SCAN+rVV10", "program": "dft", "energy_above_hull_meV_per_atom": 97, "magnetic_order": "none"}, "notes_on_the_results": {"notes": ["The plasma frequency is 1.15 eV along b, 0.91 at 6° from a and 0.39 at 6° from the normal to the ab plane, with a root mean square of 0.88. On their own k-mesh, these sums have 0.24 states per eV and atom at the Fermi level.", "The resistivity times λ is 64.4 × 10⁻¹⁶ Ω m² along b, 88.4 at 4° from a and 391 at 4° from the normal to the ab plane, with a harmonic mean of 102.", "The remaining notes are on the crystal's structure and ground state.", "The crystal's relaxation moved far from the starting structure.", "The ground state's Fermi level lies about 0.3 eV below a gap of about 2.9 eV, with 2 holes between them for every 22 atoms."]}, "run_times": {"this_property": ["r²SCAN+rVV10 single point with band energies, 5 runs (22 atoms, 120 k-points): from 21 s (bands at 64 k-points) to 40 s (bands at 421 k-points) on 16 vCPUs (AMD EPYC), summing to 2.8 min.", "BoltzTraP2, band interpolation and Boltzmann transport, 3 runs (22 atoms, 3 bands): from 2 s (64 irreducible k-points) to 2 s (421 irreducible k-points) on 4 vCPUs (Intel Xeon), summing to 6 s.", "Together these used 45 vCPU-minutes."]}}